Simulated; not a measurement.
{"formula": "GaN", "space_group": "P6_3mc", "property": "relaxed structure and ground state", "method": {"name": "LDA", "program": "dft", "in_general": "The crystal is relaxed with density functional theory in a plane-wave PAW code, using LDA, the local density approximation, with spin. DFT starts from a learned potential's guess (PET-MAD or PET-OMat) where that lies near the starting structure, and from the starting structure too where the guess goes far. A few collinear magnetic orders are tried wherever a moment survives, and the relaxation keeps the starting symmetry unless such an order lowers it. All this is at 0 K, for perfectly ordered crystals, without zero-point energy, spin–orbit coupling, a Hubbard U or long-range dispersion forces.", "caveats": ["Its PAW files were made for PBE, and in tests two programs' LDA formation energies typically differed by 0.01 eV per atom, and by 0.02 in oxides."]}, "structure": {"cell": {"a": 3.152, "c": 5.138}, "sites": [["Ga", "2b", "1/3", "2/3", 0], ["N", "2b", "1/3", "2/3", 0.3764]], "relaxed_in": "LDA", "starting_structure": "a calculated one from the Materials Project", "before_relaxation": {"space_group": "P6_3mc", "cell": {"a": 3.189, "c": 5.192}, "sites": [["Ga", "2b", "1/3", "2/3", 0], ["N", "2b", "1/3", "2/3", 0.3768]]}}, "values": {"volume_Å3_per_atom": 11.05, "density_g_per_cm3": 6.29, "formation_energy_eV_per_atom": -0.77, "band_gap_eV": 2.13, "least_direct_gap_eV": 2.13, "magnetic_order": "none"}, "notes_on_the_results": {"notes": ["Relaxed GaN: space group P6_3mc, 4 atoms in the primitive cell, 11.05 Å³ per atom, 6.29 g/cm³", "Neighbours: Ga has 4 N at 1.93 Å [GaN₄ tetrahedron]. N has 4 Ga at 1.93 Å. The shortest Ga–Ga distance is 3.15 Å.", "Formation energy: −0.770 eV per atom, from α-Ga (space group Cmce) and N₂ molecules.", "Magnetism: no moments survive from a start with parallel spins.", "Band gap (LDA): 2.13 eV, direct, at Γ."]}, "run_times": {"this_calculation": ["LDA single point, 2 runs (4 atoms): 2 s (1,152 k-points) and 7 s (320 k-points, spin-polarised) on 4 vCPUs (Intel Xeon).", "LDA relaxation (4 atoms, 320 k-points, 5 steps): 11 s on 4 vCPUs (Intel Xeon).", "LDA single point with band energies, 2 runs (4 atoms, 245 k-points): 1 s (bands at 3 k-points) and 3 s (bands at 125 k-points) on 4 vCPUs (Intel Xeon).", "Together these used 96 vCPU-seconds."]}}